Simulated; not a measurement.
{"formula": "Hf6MoAl", "space_group": "I4/mmm", "property": "electric field gradients and quadrupole couplings", "method": {"name": "r²SCAN", "program": "dft", "known_error": "In our tests on 74 crystals, 83 quadrupole couplings of various elements lay typically 10% from the measured ones, and within 25% four times in five, though small ones can be far off."}, "notes": ["The gradients are for atoms at rest. Vzz is the tensor's principal value of largest size. A coupling is the size of eQVzz/h, for the isotope's tabulated quadrupole moment Q (Stone, IAEA, INDC(NDS)-0833, 2021). A site's number counts its element's sites in the structure's order.", "Spin–orbit coupling is left out, which can move the gradients at and beside Hf. In our tests it moved some heavy elements' by next to nothing, and Bi's in Bi₂Se₃ by over half."], "caution": "Some of these results are doubtful; see the notes after them.", "structure": {"cell": {"a": 4.57, "c": 15.609}, "sites": [["Hf", "4e", 0, 0, 0.2495], ["Hf", "8g", 0, 0.5, 0.1128], ["Mo", "2a", 0, 0, 0], ["Al", "2b", 0, 0, 0.5]], "relaxed_in": "r²SCAN", "starting_structure": "a calculated one from the Alexandria database"}, "values": {"sites": {"Hf1": {"Vzz_1e21_V_per_m2": 3.81, "asymmetry": 0.0, "isotope": "177Hf", "quadrupole_coupling_size_MHz": 310, "highest_NQR_line_MHz": 66.5}, "Hf2": {"Vzz_1e21_V_per_m2": 5.56, "asymmetry": 0.6, "isotope": "177Hf", "quadrupole_coupling_size_MHz": 453, "highest_NQR_line_MHz": 93.4}, "Mo": {"Vzz_1e21_V_per_m2": -0.82, "asymmetry": 0.0, "isotope": "95Mo", "quadrupole_coupling_size_MHz": 0.436, "highest_NQR_line_MHz": 0.131}, "Al": {"Vzz_1e21_V_per_m2": 0.01}}}, "ground_state": {"method": "r²SCAN", "program": "dft", "energy_above_hull_meV_per_atom": 47, "magnetic_order": "none"}, "notes_on_the_results": {"notes": ["By Löwdin's projections, Al's p orbital along the axis of Vzz holds 0.88 electrons, and the two across it 0.87 each on average. These counts move charge from anions to cations, so they compare only between sites with like neighbours, and to about 0.03 electron. In our tests an imbalance of under 0.2 electron followed the gradient poorly.", "At Hf1, Hf2 and Mo, a coarser mesh of k-points may change the gradient by up to a quarter, or by 0.04 × 10²¹ V/m² where it is small.", "At Al the asymmetry comes out as 0.00, with Vzz along c, and 27Al's coupling and highest NQR line as 0.033 and 0.01 MHz. Only Vzz is given as a value, and it shows only that the gradient is near zero, since in a metal so small a one may be mostly the k-mesh's noise."]}, "run_times": {"this_property": ["r²SCAN single point with electric field gradients (8 atoms, 2,700 k-points): 16 s on 16 vCPUs (AMD EPYC).", "r²SCAN single point with electric field gradients (8 atoms, 1,125 k-points): 32 s on 4 vCPUs (AMD EPYC).", "r²SCAN single point (8 atoms, 512 k-points): 34 s on 4 vCPUs (AMD EPYC).", "Together these used 8.7 vCPU-minutes."]}}